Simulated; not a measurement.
{"formula": "Rb2NaInO3", "space_group": "Cmme", "property": "band gap", "method": {"name": "HSE06, without phonons or spin–orbit coupling, but for the values that name the coupling", "program": "dft", "known_error": "In our tests on 31 oxides and halides of Zn, Cd, Ga, In, Ge, Sn or Sb, HSE06's gap was nearly always narrower than the measured one, by 0.55 eV on average."}, "values": {"band_gap_eV": 3.25, "gap_type": "direct", "valence_top_at": "Γ", "conduction_bottom_at": "Γ", "least_direct_gap_eV": 3.25, "band_gap_with_spin_orbit_eV": 3.25}, "structure": {"cell": {"a": 6.645, "b": 11.575, "c": 7.056}, "sites": [["Rb", "4a", 0.25, 0, 0], ["Rb", "4g", 0, 0.25, 0.3381], ["Na", "4b", 0.25, 0, 0.5], ["In", "4g", 0, 0.25, 0.8213], ["O", "4e", 0.25, 0.25, 0], ["O", "8m", 0, 0.098, 0.6756]], "relaxed_in": "r²SCAN", "starting_structure": "a calculated one, made by putting other elements into a structure from the Materials Project or the Crystallography Open Database and relaxing it with the learned potential PET-OMat"}, "ground_state": {"method": "r²SCAN", "program": "dft", "energy_above_hull_meV_per_atom": 26, "band_gap_eV": 2.35, "magnetic_order": "none"}, "notes_on_the_results": {"notes": ["Spin–orbit coupling doesn't change the gap in r²SCAN on this structure, and so is taken not to change HSE06's."]}, "run_times": {"this_property": ["HSE06 single point with band energies (14 atoms, 36 k-points, bands at 4 k-points): 16 s on 16 vCPUs (Intel Xeon).", "r²SCAN+SOC single point with band energies (14 atoms, 36 k-points, with a search for the band edges over many further k-points): 18 s on 16 vCPUs (Intel Xeon).", "Together these used 9.1 vCPU-minutes.", "Of these, the runs added for a study of the band edges with spin–orbit coupling (methods run: r²SCAN+SOC) used 4.8 vCPU-minutes.", "A calculation may also rest on runs that weren't added for it."]}}